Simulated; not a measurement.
{"formula": "Mg2Ir2Si", "space_group": "P4/mbm", "property": "Bader charges", "method": {"name": "r²SCAN, with Bader's analysis of the density", "program": "our DFT code", "known_error": "In our tests on over 100 crystals, our DFT code's and VASP's mean charges of an element differed by 0.01 e in the median, and by about 0.3 e at most, in perchlorates, where our DFT code's match a calculation with all the electrons."}, "notes": ["A Bader charge is not an oxidation state: in a salt it's usually smaller, and in an alloy it also counts how the atoms share the space.", "Our own script averages the atoms' charges, and gives any maximum of the density on a bond between two like atoms of a non-metal or metalloid to those atoms.", "Electrons between the atoms, as in an electride, count as an atom's unless the density has a maximum there.", "The values leave out spin–orbit coupling."], "structure": {"cell": {"a": 6.104, "c": 4.357}, "sites": [["Mg", "4g", 0.1645, 0.6645, 0], ["Ir", "4h", 0.3512, 0.8512, 0.5], ["Si", "2b", 0, 0, 0.5]], "relaxed_in": "r²SCAN", "starting_structure": "a calculated one from the Open Quantum Materials Database"}, "values": {"mean_charges_e": {"Mg": 1.6, "Ir": -2.26, "Si": 1.32}, "mean_basin_volumes_Å3": {"Mg": 5.8, "Ir": 28.8, "Si": 11.9}}, "ground_state": {"method": "r²SCAN", "program": "our DFT code", "energy_above_hull_meV_per_atom": 39, "magnetic_order": "none"}, "notes_on_the_results": {"notes": ["The remaining notes are on the crystal's structure and ground state.", "The crystal lies 39 meV per atom above another structure of this formula, one from our own calculations in space group C2/m."]}, "run_times": {"this_property": ["Our DFT code, r²SCAN single point with Bader charges (10 atoms, 512 k-points): 52 s on 4 vCPUs (Intel Xeon)."]}}